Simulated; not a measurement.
{"formula": "Pb2Ti3O8", "space_group": "C2/m", "property": "point defect", "of": {"defect": "Sm on Pb's site"}, "method": {"name": "HSE06 supercell at one k-point, with the atoms held where r²SCAN+rVV10 left them after a search in PBEsol, and corrected for its size, with the 4f electrons of Sm held in the core, as many as Sm³⁺ has", "program": "VASP 6.6.1, with our DFT code for the band gap and the permittivities, and pydefect 0.10.1 for the correction", "known_error": "This sort of defect wasn't checked systematically, but donors' levels deeper than 0.1 eV were 0.3 eV from measured ones on average, and anion vacancies' 0.5 eV; any level at which the 4f shell of Sm gains or loses an electron is missing, and so is any charge that needs one."}, "notes": ["Charges from +1 to −1 were calculated, in a supercell of 65 atoms whose images lie 9.7 Å apart. There, at one mean-value k-point, away from Γ, VASP relaxed ten defect structures with PBEsol, and then, with r²SCAN+rVV10, the best at each charge that the defect held. A relaxation stops, often at its first step in the second functional, once it is predicted to gain under 4 meV more in the first or 8 meV in the second, and that gain is counted. One that runs out of steps may have up to 50 meV left. The size correction (after Kumagai and Oba) uses a static permittivity of 27 to 83 by axis.", "Only the nearest neighbours are listed, so longer bonds may be left out.", "In such a compound of Pb and Ti, HSE06's gap may be too wide as well as too narrow, and the levels' depths err with it.", "The remaining notes are on the crystal's structure and ground state.", "The gap in r²SCAN+rVV10 is typically 20 to 30% too narrow, by our tests."], "caution": "Some of these results are doubtful; see the notes after them.", "structure": {"cell": {"a": 12.214, "b": 5.999, "c": 5.133, "beta": 109.71}, "sites": [["Pb", "4i", 0.2933, 0, 0.8368], ["Ti", "2a", 0, 0, 0], ["Ti", "4h", 0, 0.2591, 0.5], ["O", "4i", 0.0874, 0, 0.3974], ["O", "4i", 0.4022, 0, 0.5365], ["O", "8j", 0.0905, 0.2273, 0.8908]], "relaxed_in": "r²SCAN+rVV10", "starting_structure": "a calculated one, made by putting other elements into a structure from the Materials Project or the Crystallography Open Database and relaxing it with the learned potential PET-OMat"}, "values": {"host_band_gap_eV": 2.81, "stable_charges": null, "transition_levels": [{"charges": "+1/0", "above_valence_band_eV": null, "below_conduction_band_eV": null}]}, "ground_state": {"method": "r²SCAN+rVV10", "program": "our DFT code", "energy_above_hull_meV_per_atom": 39, "magnetic_order": "none"}, "notes_on_the_results": {"notes": ["VASP then ran HSE06 on two of the defect's structures and on the perfect cell, with the atoms held. Those are the states that were stable in r²SCAN or might become so, and the hybrid hasn't tested any other charge. The valence-band top is the perfect cell's highest level, moved by r²SCAN's step from its k-point to the true top, and the gap of 2.8 eV is HSE06's by our DFT code. These values leave out spin–orbit coupling, which narrows the ground state's gap by 0.06 eV.", "The study in r²SCAN has these doubts. An electron traps itself beside it by 0.42 eV, and in the perfect crystal by 0.34 eV, so the defect hardly binds it, and the energy and levels at a charge of 0 aren't counted. The hybrid ran only on its structures, so a level beside a charge of 0 isn't settled here either.", "As the Fermi level rises through the gap, the defect's charge seems to go from +1 to 0. (+1/0) isn't settled, and came out 2.40 eV above the valence-band top and 0.42 eV below the conduction-band bottom. No negative state was found to be stable in the gap (but no starting structure put a second electron into the first one's distortion).", "Counting from the valence-band top, the study from r²SCAN+rVV10's energies, in the same gap, has (+1/0) at 2.40 eV. That study's energy at a charge of 0 isn't plain r²SCAN's, whose self-interaction tends to spread a carrier. The trapped electron's energy is taken from its orbital, as calculated in the same structure without that carrier. Not all of that study's levels are settled.", "At a charge of +1, it has 6 O at 2.30 to 2.45 Å, where Pb had 4 O at 2.30 to 2.75 Å. At a charge of 0, with one unpaired electron and 87% of the atoms' spin on two Ti, it has 6 O at 2.30 to 2.46 Å, where Pb had 4 O at 2.30 to 2.75 Å.", "With self-interaction taken out, the study in r²SCAN traps an electron 0.42 eV from the conduction-band bottom, at a charge of 0. Methods can differ by half an eV or more on such a carrier, even on one structure.", "The 4f electrons of Sm are held in the core, so any band edge, level or trapping that they would bring is left out. At a charge of −1 the extra electrons spread widely from each of the search's usual starting structures that settled in PBEsol, whose conduction band lies too low. So four distorted starting structures were relaxed again at a k-point where that band lies 0.18 eV higher. None gave a settled structure with those electrons localised in the gap. A DX centre isn't ruled out."]}, "run_times": {"this_property": ["Our DFT code, r²SCAN single point, 2 runs (13 atoms): 8 s (60 k-points) and 14 s (240 k-points) on 4 vCPUs (Intel Xeon 6975P-C).", "Our DFT code, r²SCAN single point with band energies, 3 runs (13 atoms): from 10 s (60 k-points, bands at 10 k-points) to 32 s (60 k-points, bands at 116 k-points) on 4 vCPUs, summing to 56 s.", "Our DFT code, HSE06 single point (13 atoms, 60 k-points): 39 s on 16 vCPUs (AMD EPYC).", "Our DFT code, r²SCAN DFPT Γ-point phonons, permittivity and Born charges with their ground state (13 atoms, 84 k-points, further k-points of its own for the field's response): 1.9 min on 4 vCPUs (Intel Xeon Platinum 8488C).", "pydefect, finite-size charge corrections, 18 runs: 2 to 3 s each on 4 vCPUs (AMD EPYC), summing to 39 s.", "Its runs, timed or not, include those on the perfect crystal, and the semilocal search for the defect's structures."]}}